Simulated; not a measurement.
{"formula": "Cr2ZrTe4", "space_group": "C2/m", "property": "magnetic ground state among collinear orders", "method": {"name": "r²SCAN+rVV10", "program": "dft", "known_error": "On metals of V to Ni other than oxides and halides in our tests, it told rightly whether a magnet has a net moment or is an antiferromagnet in 82 of 96, made strong magnets' net moments 14% too large on average, and gave moments to 13 of 22 that have no magnetic order. Its competing phases and elements may have used any of our builds. Put on one zero, their energies agreed within 0.13 meV per atom in nine of ten, but about one magnetic run in fifty ended in another state."}, "notes": ["The moments are spins alone, and a site's is that within a sphere whose radius is about 0.4 of its atom's shortest bond.", "A label such as Te1 counts that element's sites, in the structure's order.", "The values with spin–orbit coupling rest on a further run, with no atom moved and the spins started along c. All the others leave it out.", "The polarisation is averaged over about 0.1 eV.", "Moments that are too large can reverse the polarisation's sign, as they do in iron.", "In our tests, without rVV10, r²SCAN made most magnetic metals' net moments too large, a few by over half. A weak moment can be several times too large, and even a large one may not be real.", "r²SCAN puts the magnetic metals Cr, Fe and Co too low in energy beside many of their compounds, so this crystal's energy above the hull may be too high."], "caution": "Some of these results are doubtful; see the notes after them.", "structure": {"cell": {"a": 14.764, "b": 3.978, "c": 7.104, "beta": 118.1}, "sites": [["Cr", "4i", 0.257, 0, 0.2767], ["Zr", "2a", 0, 0, 0], ["Te", "4i", 0.1261, 0, 0.4567], ["Te", "4i", 0.3641, 0, 0.0338]], "relaxed_in": "r²SCAN+rVV10", "starting_structure": "a calculated one from the Alexandria database"}, "values": {"magnetic_order": "ferromagnetic", "kind_of_order_is_decided_in_this_method": true, "net_moment_μB_per_formula_unit": 7.72, "magnetisation_T": 0.49, "site_moments_μB": {"Cr": 3.52, "Zr": 0.43, "Te1": -0.16, "Te2": -0.1}, "spin_polarisation_at_fermi_level_percent": 67, "with_spin_orbit": {"sizes_of_spin_moments_μB": {"Cr": 3.53, "Zr": 0.45, "Te": 0.13}, "net_spin_moment_μB_per_formula_unit": 7.79}, "without_it_on_the_same_k_points": {"sizes_of_spin_moments_μB": {"Cr": 3.52, "Zr": 0.45, "Te": 0.13}, "net_spin_moment_μB_per_formula_unit": 7.78}, "list_of_orders": [{"order": "parallel spins", "energy_meV_per_magnetic_atom": 0}, {"order": "spins opposed in none of the Cr–Cr pairs at 3.83 Å, none at 4.32 Å, none of the Cr–Zr pairs at 5.09 Å, none at 5.23 Å and half of the Cr–Cr pairs at 6.33 Å (0.5 μB on only half of the Zr)", "energy_meV_per_magnetic_atom": 25}, {"order": "spins opposed in none of the Cr–Cr pairs at 3.83 Å, all at 4.32 Å, none of the Cr–Zr pairs at 5.09 Å, all at 5.23 Å and all of the Cr–Cr pairs at 6.33 Å", "energy_meV_per_magnetic_atom": 36}]}, "ground_state": {"method": "r²SCAN+rVV10", "program": "dft", "energy_above_hull_meV_per_atom": 35}, "notes_on_the_results": {"notes": ["By their coarse meshes of k-points, the list's energies can be several meV off.", "This is the lowest state found from 20 collinear starts. The list's distances and energies, per Cr or Zr atom, are from rougher runs with fewer k-points, on the structure relaxed from parallel spins. With the two compared states relaxed and with the full k-points, the best other state of short period (spins opposed in none of the Cr–Cr pairs at 3.83 Å, all at 4.32 Å, none of Cr–Zr at 5.09 Å, all at 5.23 Å and all of Cr–Cr at 6.33 Å) lies 34 meV per Cr or Zr atom higher. An order that turns over less often, as with two layers up and two down, or unevenly, as with one spin in four, lies closer to parallel spins, at +25 meV per Cr or Zr atom in the rougher runs, but isn't counted as the best other state. The list leaves out further states, from +62 up."]}}